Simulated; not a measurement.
{"material": "amorphous Ca₀.₈Sc₀.₂O₁.₁ on GaN", "family": "amorphous insulators on GaN and silicon carbide", "design": {"channel": "GaN", "host": "Ca", "guest": "Sc", "share": 0.2, "nitrogen": 0}, "what": "band alignment of amorphous Ca₀.₈Sc₀.₂O₁.₁ on GaN(0001)", "method": "The line-up is the mean of 10 stacks in r²SCAN, and the insulator's edges are the median of 6 vibrating cells in dielectric-dependent PBE0. All were quenched with the learned potential PET-MAD. The channel's edges are HSE06's, with spin–orbit coupling. The code is our DFT code, but for the channel's lattice and spin–orbit shift and the permittivity, which are VASP's. The interfaces are abrupt, with no interlayer. A stack has a gap if r²SCAN gives it over 0.3 eV at its one k-point. The others are averaged in, and the barriers are unsound if they are the majority. The optical permittivity is from r²SCAN in VASP.", "check_against_measurements": {"summary": "Barriers for holes were compared with 18 photoemission values from three groups, mostly of simple oxides on GaN. A change of insulator within one group's values was 0.63 eV off, against 1.03 eV for predicting no change, but among the metal oxides alone it was hardly better than predicting no change. Barriers for electrons failed the same check (1.6 eV off, no better than no change), and oxynitrides, the interface's own dipole and the other properties are unchecked.", "properties": {"barrier for holes": {"bar": "missed, with an error in a change of 0.63 eV, where 0.5 was allowed and predicting no change gives 1.03", "least_change_taken_as_resolved": "0.65 eV"}}, "failed": {"barrier for electrons": "an error in a change of 1.63 eV, against a bar of 0.50 and 1.60 for predicting no change"}}, "known_limit": "Against 12 measured cases on GaN and SiC, ten of this method's conduction edges were within about 0.8 eV, as often high as low. MgO's was about 3 eV too low, and that of an oxide of Al and Ti 1.5 eV too high. So a change in the barrier for electrons between insulators was no better than predicting none.", "caveats": ["By our own rule, a cell is partly crystallised if its cations' strongest Bragg peak is over half a perfect crystal's. Glassy ones have 0.15 to 0.4 of it, and some lie between.", "The hybrid's gaps of these glasses can miss those of real films by about 2 eV either way. Silica's is 9.9 eV against a measured 8.9 (Afanas'ev and Stesmans, 2000), and MgO's barriers on GaN are 2.3 eV for holes and 0.1 for electrons, against a measured 1.2 and 2.8 (Supardan and colleagues, 2019)."], "percent_of_stacks_with_a_gap": 100.0, "channel_gap_ev": 3.154, "values": {"electron_barrier_ev": 1.083, "hole_barrier_ev": 0.86, "insulator_gap_ev": 5.098}, "standard_errors_of_sampling": {"electron_barrier_ev": 0.222, "hole_barrier_ev": 0.183, "insulator_gap_ev": 0.094}, "partly_crystallised_but_counted_with_the_rest": {"stacks": "1 of 10", "cells_of_the_glass": "0 of 6"}, "definitions": "The barrier for holes is the channel's valence edge less the insulator's, and that for electrons is the insulator's conduction edge less the channel's. By our own rule, the glass's valence edge passes over one filled level for every 20 anions, which in oxides usually puts it 0.2 to 0.7 eV under the highest, and with nitrogen can put it further. Its conduction edge passes over up to as many empty levels that are spread over fewer than ten atoms.", "run_times": ["r²SCAN and HSE06 on the channel's crystal in our DFT code (4 atoms): 11 s on 16 vCPUs (Intel Xeon).", "melt, quench and vibrations of the glass with PET-MAD, 6 runs (105 atoms): 1,685 to 2,593 s each on 4 vCPUs (AMD EPYC).", "r²SCAN relaxation of the glass in our DFT code, 6 runs (105 atoms): 153 to 380 s each on 16 vCPUs (AMD EPYC, Intel Xeon).", "levels of the glass in our DFT code, once with HSE06 and twice with dielectric-dependent PBE0, 6 runs (105 atoms): 327 to 569 s each on 16 vCPUs (AMD EPYC, Intel Xeon).", "melt and quench of the insulator on the channel with PET-MAD, 10 runs (303 atoms): 678 to 3,423 s each on 16 vCPUs (AMD EPYC, Intel Xeon).", "r²SCAN relaxation of the stack in our DFT code, 10 runs (393 atoms): 610 to 967 s each on 16 vCPUs (AMD EPYC, Intel Xeon)."]}